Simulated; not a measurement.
{"series": "HfO2 with n Sr on cation sites and n W on cation sites, in a cell of 32 formula units, stress-free", "what_changes": "the number n", "about": "These values are gathered from the members' own records, and the series may have further members that aren't given here. A pair of members is compared in the methods that have both. The methods disagree on it if two put it in opposite orders, each by more than any stated margin, and it's otherwise too close to tell if one is within that margin. Signs are counted likewise. A percentage is null where the mean size is within the margin. Agreement between methods doesn't show that they're right.", "quantities": [{"quantity": "the monoclinic (P2₁/c) phase's energy over the polar phase's, in meV per formula unit"}, {"quantity": "the tetragonal (P4₂/nmc) phase's energy over the polar phase's, in meV per formula unit"}, {"quantity": "the polar phase's gap, in eV", "methods_and_checks": ["DFT, from structures that the learned potential PET-MAD proposed. Each semilocal functional has its own relaxations, and any other method is a single point on those of r²SCAN+rVV10. The gap counts a defect's level. The nearest checks against measurements follow. The HSE06 gap, against a film of Hf0.5Zr0.5O2: 6% too high on 1 value (mark 10%). This met our marks."], "agreement": {"margin": 0.03, "all methods": {"on_each_pair's_order": {"agree": 3, "disagree": 0}}, "r²SCAN against r²SCAN+rVV10": {"on_each_pair's_order": {"agree": 3, "disagree": 0}, "mean_difference": 0.03, "mean_absolute_difference_as_percent_of_the_mean_size": 0.8}, "PBEsol against r²SCAN+rVV10": {"on_each_pair's_order": {"agree": 3, "disagree": 0}, "mean_difference": -0.433, "mean_absolute_difference_as_percent_of_the_mean_size": 12.2}, "HSE06 against r²SCAN+rVV10": {"on_each_pair's_order": {"agree": 3, "disagree": 0}, "mean_difference": 1.09, "mean_absolute_difference_as_percent_of_the_mean_size": 30.8}}}, {"quantity": "the barrier to uniform reversal by the tetragonal structure, in meV per formula unit"}, {"quantity": "the barrier to uniform reversal across the cation planes, in meV per formula unit"}, {"quantity": "the barrier on the lowest free path found, in meV per formula unit"}, {"quantity": "the polarisation that reverses by the tetragonal structure, in μC/cm²", "methods_and_checks": ["DFT, from structures that the learned potential PET-MAD proposed. Each semilocal functional has its own relaxations, and any other method is a single point on those of r²SCAN+rVV10. The nearest checks against measurements follow, for r²SCAN+rVV10. The polarisation by the tetragonal route, against spontaneous ones inferred from Y-doped HfO2 films: 12% off on 3 values (mark 20%). This met our marks. That polarisation, against √3 times the remanent one of (111) HfO2 films with Ce, Y or Zr: 2.1 times as large on 5 values (mark 20%); the changes are 46% off; 2 of 2 go the right way. This missed our marks. A remanent value counts only the part of a film that is polar and switches."], "agreement": {"margin": 0.3, "all methods": {"on_each_pair's_order": {"agree": 3, "disagree": 0}}, "r²SCAN against r²SCAN+rVV10": {"on_each_pair's_order": {"agree": 3, "disagree": 0}, "mean_difference": -2.3, "mean_absolute_difference_as_percent_of_the_mean_size": 4.3}, "PBEsol against r²SCAN+rVV10": {"on_each_pair's_order": {"agree": 3, "disagree": 0}, "mean_difference": 0.3, "mean_absolute_difference_as_percent_of_the_mean_size": 0.6}}}, {"quantity": "the polarisation that reverses across the cation planes, in μC/cm²", "methods_and_checks": ["DFT, from structures that the learned potential PET-MAD proposed. Each semilocal functional has its own relaxations, and any other method is a single point on those of r²SCAN+rVV10. The nearest checks against measurements follow, for r²SCAN+rVV10. The polarisation by the tetragonal route, against spontaneous ones inferred from Y-doped HfO2 films: 12% off on 3 values (mark 20%). This met our marks. That polarisation, against √3 times the remanent one of (111) HfO2 films with Ce, Y or Zr: 2.1 times as large on 5 values (mark 20%); the changes are 46% off; 2 of 2 go the right way. This missed our marks. A remanent value counts only the part of a film that is polar and switches."], "agreement": {"margin": 0.3, "all methods": {"on_each_pair's_order": {"agree": 0, "disagree": 0, "too_close_to_tell": 3}}, "r²SCAN against r²SCAN+rVV10": {"on_each_pair's_order": {"agree": 0, "disagree": 0, "too_close_to_tell": 3}, "mean_difference": 1.57, "mean_absolute_difference_as_percent_of_the_mean_size": 2.3}, "PBEsol against r²SCAN+rVV10": {"on_each_pair's_order": {"agree": 0, "disagree": 0, "too_close_to_tell": 3}, "mean_difference": -0.2, "mean_absolute_difference_as_percent_of_the_mean_size": 0.3}}}]}